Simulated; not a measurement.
{"formula": "SrAu10In", "space_group": "Pmmm", "property": "optical response and colour of a metal", "method": {"name": "r²SCAN", "program": "dft", "known_error": "In our tests on 21 metals, its reflectance near 633 nm missed the measured one by 4 percentage points in the median, but by 19 to 28 in copper, TiN and AuAl₂, and in an earlier test by 38 in VN."}, "notes": ["The spectrum is that of independent particles, without local fields or spin–orbit coupling. The free electrons' damping isn't calculated, but taken as 0.1 eV. The transitions between bands are smeared by 0.1 eV, and their lifetimes, which would smooth peaks and dips, are left out.", "A reflectance is a flat surface's at normal incidence, and the colour is that of its mirror reflection in daylight. They and ε are means over polarisations. The film is free-standing and has that mean ε, and the sunlight is AM1.5G. The sphere is far smaller than the wavelength, and a value for a range is a mean over photon energy.", "r²SCAN puts the filled d bands of Au too high, so any transitions from them begin too low, in a true metal by some tenths of an eV.", "The lowest plasmon is taken as the first energy at which ε₁ rises through zero with an ε₂ under 2, or under 5 if that zero is sharp."], "structure": {"cell": {"a": 4.66, "b": 5.638, "c": 9.578}, "sites": [["Sr", "1a", 0, 0, 0], ["Au", "1d", 0.5, 0, 0.5], ["Au", "1f", 0.5, 0.5, 0], ["Au", "2q", 0, 0, 0.3411], ["Au", "2r", 0, 0.5, 0.1909], ["Au", "4v", 0.5, 0.2429, 0.2426], ["In", "1g", 0, 0.5, 0.5]], "relaxed_in": "r²SCAN", "starting_structure": "a calculated one from the Alexandria database"}, "values": {"unscreened_plasma_energy_of_free_electrons_eV": 4.73, "least_unscreened_plasma_energy_over_polarisations_eV": 4.03, "polarisation_of_plasmon_and_onset": "along a", "lowest_plasmon_eV": null, "interband_onset_eV": null, "reflectance_percent": {"450 nm": 51, "550 nm": 58, "633 nm": 64, "650 nm": 64}, "permittivity_at_633_nm": {"ε1": -8.2, "ε2": 13}, "interband_ε2": {"0.5 eV": 99, "0.75 eV": 64, "1 eV": 37, "1.25 eV": 23, "1.5 eV": 16, "2 eV": 13, "3 eV": 9.2, "5 eV": 4.8}, "plasmonic_quality_−ε1/ε2_at_633_nm": 0.61, "colour_CIELAB": {"L*": 81, "a*": 3, "b*": 7, "C*": 7}, "sunlight_absorbed_by_an_opaque_piece_percent": 33, "daylight_through_a_10_nm_film_percent": 35, "width_of_hyperbolic_range_eV": 0.0, "absorption_of_a_small_sphere_in_water_um2_per_um3": {"400 to 700 nm": 24, "700 to 1350 nm": 4.8}, "mean_interband_ε2_from_800_to_2500_nm": 43}, "ground_state": {"method": "r²SCAN", "program": "dft", "energy_above_hull_meV_per_atom": 38, "magnetic_order": "none"}, "notes_on_the_results": {"notes": ["The free electrons' plasma energy is 4.73 eV (5.6 along a, 4.4 along b and 4.0 along c). The plasmon is given for light polarised along a, where the crystal conducts best. That polarisation's ε₁ first rises through zero at 6.25 eV, but with an ε₂ of 2.8 that is too damped to count as a plasmon. With such a loss a zero counts only if its width is under a fifth of its energy, and this one's width is 3.11 eV. That polarisation has no plasmon up to 22 eV.", "For light polarised along a, the ε₂ of the transitions between bands is already over 1 at 0.3 eV, the lowest energy that is looked at, so no onset is given.", "At 633 nm, by axis, ε is −12 + 9.2i along a, −7.5 + 17i along b and −5.7 + 14i along c. Depending on the polarisation, it reflects 72% along a, 61% along b and 58% along c, a contrast of 15 points by the unrounded values.", "The absorption of a small sphere of it in water has no strong, clear peak between 0.5 and 5 eV, but rises to 88 μm² per μm³ by 5 eV. The sphere's plasmon needs ε₁ near −3.5 and a small ε₂.", "From 6.25 eV to 6.64 eV, ε₁ is negative for one polarisation and positive for another. But to count as hyperbolic it has to be larger in size than ε₂ in both, and no such range is 0.05 eV wide. Within that stretch it comes nearest at 6.30 eV, where ε is 0.10 + 2.8i along a, −0.07 + 3.6i along b and −0.11 + 3.6i along c."]}, "run_times": {"this_property": ["r²SCAN single point with independent-particle optics (12 atoms, 252 k-points, 126-point k-mesh for the optics, 187 bands, k·p interpolation between the k-points): 5.0 min on 4 vCPUs (Intel Xeon)."]}}